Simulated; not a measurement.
{"material": "amorphous In₈₁Zn₁₉ oxide", "nominal_atomic_percent": {"In": 33.68, "O": 58.42, "Zn": 7.9}, "how_its_cells_were_made": "The learned potential PET-MAD-S 1.6 cooled 6 melts of about 101 atoms (starting temperature 3100 to 3300 K) at 68 to 210 K/ps, with its pressure corrected to DFT's, to 45% of their starting temperature, and then to 300 K in a few ps. VASP, in r²SCAN+rVV10 without spin, then relaxed each glass's atoms and volume at 0 K. Springs kept the hot anions from pairing. So fast a quench leaves more disorder than a real glass has, and the composition may really crystallise or unmix.", "cell": "Number 3 of 6. One cell's values scatter about the glass's.", "atoms_in_the_cell": {"In": 34, "O": 59, "Zn": 8}, "structure": {"method": "A learned potential's quench, last relaxed in r²SCAN+rVV10 by our DFT code.", "cubic_cell_side_angstrom": 10.91, "positions_angstrom": {"In": [[0.56, 6.67, 6.08], [6.78, 7.18, 6.47], [0.34, 3.21, 8.61], [9.18, 4.54, 5.61], [9.02, 4.98, 0.57], [5.01, 8.48, 9.82], [2.61, 10.85, 10.03], [8.56, 1.77, 2.23], [7.25, 10.39, 7.41], [3.67, 7.03, 4.15], [2.18, 8.71, 1.49], [8.15, 2.48, 8.42], [6.1, 5.23, 9.07], [3.88, 3.15, 3.25], [2.1, 6.56, 8.89], [4.95, 1.83, 8.39], [10.5, 9.56, 8.06], [9.61, 5.99, 8.54], [3.23, 3.12, 10.81], [4.28, 5.86, 1.11], [10.19, 1.16, 5.43], [0.02, 1.06, 0.09], [9.85, 7.18, 2.9], [1.29, 5.52, 0.78], [1.3, 9.43, 4.82], [3.9, 8.99, 6.91], [7.42, 9.83, 4.36], [2.07, 3.83, 5.9], [5.12, 0.16, 1.27], [6.71, 4.86, 3.12], [6.8, 8.01, 1.84], [5.27, 4.22, 6.01], [0.41, 3.62, 3.15], [4.45, 10.36, 4.25]], "O": [[9.6, 2.97, 4.36], [9.32, 7.03, 10.5], [6.0, 0.09, 5.58], [8.32, 0.74, 4.01], [2.92, 9.08, 3.41], [3.26, 8.22, 8.71], [2.0, 2.51, 4.09], [6.84, 1.28, 0.96], [10.78, 4.8, 10.09], [4.17, 1.26, 10.68], [7.17, 5.38, 5.16], [3.71, 2.77, 6.78], [1.67, 2.08, 9.83], [5.06, 3.99, 1.65], [0.07, 8.56, 1.74], [0.24, 10.4, 6.39], [9.84, 1.81, 9.4], [1.44, 5.05, 7.59], [3.66, 4.88, 4.68], [6.75, 9.15, 0.05], [2.98, 5.21, 10.37], [9.26, 0.08, 0.95], [7.97, 8.88, 6.09], [5.42, 6.63, 2.77], [6.77, 0.86, 8.99], [8.05, 6.3, 2.08], [5.1, 8.22, 5.26], [0.51, 4.89, 4.9], [5.06, 3.5, 9.71], [8.49, 8.82, 2.9], [1.51, 7.4, 10.76], [5.81, 8.92, 7.95], [0.84, 2.22, 6.73], [5.21, 5.87, 7.29], [7.86, 3.68, 1.82], [8.65, 9.71, 8.94], [9.45, 3.99, 7.64], [3.58, 0.17, 8.18], [3.96, 1.02, 2.86], [10.59, 5.36, 2.08], [10.5, 2.42, 1.66], [5.88, 9.75, 2.79], [6.47, 2.95, 7.18], [7.57, 6.66, 8.43], [2.26, 3.75, 1.7], [2.68, 6.65, 2.19], [5.87, 3.1, 4.25], [9.42, 6.39, 6.42], [1.67, 0.05, 1.13], [0.24, 7.53, 8.13], [5.62, 6.63, 10.64], [0.3, 0.11, 3.75], [8.49, 1.15, 6.68], [10.9, 7.88, 4.48], [7.69, 4.11, 9.99], [3.88, 9.47, 0.37], [0.59, 10.07, 9.81], [2.96, 10.5, 5.69], [2.41, 7.67, 5.84]], "Zn": [[6.42, 3.09, 0.36], [1.88, 0.93, 2.83], [7.89, 8.08, 9.72], [10.72, 8.38, 10.7], [2.42, 1.07, 6.83], [7.0, 1.8, 5.34], [7.81, 10.91, 10.53], [10.03, 10.1, 2.48]]}}, "density": {"method": "The volume that VASP's r²SCAN+rVV10 gave after the learned potential's quench.", "known_error": "It was 4% from the measured density (root mean square) in 45 oxide glasses and dense films.", "g_per_cm3": 6.87}, "thermal_conductivity": {"method": "Calculated by the harmonic theory of Allen and Feldman, in r²SCAN+rVV10 without spin, by our plane-wave PAW DFT code. That relaxed the cell's atoms again at its volume, to 0.003 eV/Å, and found its force constants by perturbation theory, at 500 eV and Γ. They were interpolated to 4×4×4 wavevectors, with the long-ranged forces of the Born charges. A mode's diffusivity sums its couplings to the others by the heat flux, and we gave that sum's delta function a Gaussian's standard deviation of 0.99 meV, which is four spacings of the lower half of the modes. The modes have Bose–Einstein statistics, and the structure is frozen at every temperature. Anharmonicity, the long free paths of sound waves, any electrons' heat and a film's interfaces are left out.", "known_error": "It usually reads low, and it failed its check on films. For about 55 bulk oxide glasses at room temperature, it gave a median 0.8 of the measured value, and 0.65 to 1.1 for eight in ten. About a quarter of those were measured as diffusivities, which we multiplied by our own heat capacities. For 19 oxide and nitride films the median was 0.8 too, but that range was 0.5 to 1.6, and it predicted the changes between one laboratory's films no better than assuming none. In–Zn and In–Ga–Zn oxides read 0.45 to 0.75, and no oxide of Hf or Zr could be checked. Other temperatures are nearly unchecked, and the cold values can be much lower still, as Si₃N₄'s was at 100 K.", "cautions": ["Some of these results are doubtful; see the notes after them."], "at_300_k_w_per_m_k": 0.885, "along_x_y_and_z_at_300_k_w_per_m_k": [0.873, 0.849, 0.932], "by_temperature_w_per_m_k": {"100 K": 0.493, "150 K": 0.653, "200 K": 0.762, "250 K": 0.835, "300 K": 0.885, "400 K": 0.943, "500 K": 0.974, "600 K": 0.991}, "notes_on_the_results": {"cautions": ["In this cell, the Bragg reflections are near or over our limit for a glass, so there may be some crystalline order."]}}, "dielectric_response": {"method": "Perturbation theory in r²SCAN+rVV10 by our DFT code, on a shifted 2×2×2 mesh, with the ions' part from the harmonic modes at Γ. One soft mode can dominate that part in a cell.", "known_error": "These weren't themselves checked against measurements. In 356 oxide cells both constants were a median 2% above those of a method in VASP, whose static constant erred by about 25% against measured oxides. That one was 1.6 to 1.8 times too high for five of nine films with much La or Zr, and only 0.4 to 0.6 of the four highest measured constants, those of Nb₂O₅, SrTa₂O₆, LaLuO₃ and a bismuth borate.", "electronic_dielectric_constant": 4.56, "static_dielectric_constant": 15.1, "mean_born_charges_e": {"In": 3.26, "O": -2.18, "Zn": 2.2}}, "notes_on_the_results": {"remarks": ["3 of the 6 melts showed Bragg peaks at first, and ended amorphous only when cooled again, faster."]}, "run_times": ["r²SCAN+rVV10 relaxation, perturbation theory with a field and Allen–Feldman sums in our DFT code (101 atoms): 768 s on 16 vCPUs (AMD EPYC)."]}